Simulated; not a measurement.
{"formula": "ScZr2Ru3", "space_group": "P4/mmm", "property": "surface energy and work function", "of": {"face": "(1 0 3)", "termination": "ScZr2Ru3, with ScZr2Ru3 at 2.29 Å beneath it as cut"}, "method": {"name": "r²SCAN on a slab", "program": "dft", "known_error": "In our r²SCAN tests, work functions were 0.2 eV too low on average and up to 0.7 (37 faces of 16 crystals), and five elements' mean surface energies within 21% of measurement; compounds' are untested."}, "notes": ["The surface stress is rough: in our test on one face of a metal, it went from 0.8 to 1.9 N/m with the mesh and the thickness.", "The slab is bare and stoichiometric. A learned potential (PET-OMat) chose its cut and starting positions, from which r²SCAN relaxed it. A reconstruction may have been missed, and no other thickness was tried."], "structure": {"cell": {"a": 3.242, "c": 9.71}, "sites": [["Sc", "1a", 0, 0, 0], ["Zr", "2g", 0, 0, 0.3295], ["Ru", "1d", 0.5, 0.5, 0.5], ["Ru", "2h", 0.5, 0.5, 0.169]], "relaxed_in": "r²SCAN", "starting_structure": "a calculated one from the Open Quantum Materials Database", "slab": {"atoms": 30, "thickness_A": 11.5, "surface_cell": {"a": 3.24, "b": 13.74, "gamma": 90.0}}}, "values": {"surface_energy_J_per_m2": 2.34, "work_function_eV": 4.1, "tensile_surface_stress_averaged_over_directions_N_per_m": 2.2, "outer_atoms_move_out_from_slab_middle_A": {"Zr": 0.0, "Ru": -0.16, "Sc": -0.06}}, "ground_state": {"method": "r²SCAN", "program": "dft", "energy_above_hull_meV_per_atom": 8, "magnetic_order": "none"}, "notes_on_the_results": {"notes": ["The cut breaks 18.0 Zr–Ru (2.77 to 2.83 Å), 13.5 Ru–Ru (3.21 to 3.28 Å), 9.0 Sc–Ru (2.82 Å), 6.7 Zr–Zr (3.24 to 3.31 Å), 4.5 Sc–Zr (3.20 Å) and 2.2 Sc–Sc (3.24 Å) bonds per nm², for the two new faces together.", "The remaining notes are on the crystal's structure and ground state.", "The crystal lies 8 meV per atom above another structure of this formula, one from Alexandria in space group P-3m1."]}, "run_times": {"this_property": ["The learned potential PET-OMat, first guess at the structure, which DFT may not use (6 atoms): 9 s on 4 vCPUs (Intel Xeon).", "The learned potential PET-OMat, screening and relaxations of candidate slabs, 3 runs (at most 112 atoms): from 28 s (1 face) to 2.6 min (14 faces) on 16 vCPUs (AMD EPYC), summing to 4.3 min.", "r²SCAN relaxation in a fixed cell, 4 runs (cell with vacuum): from 19 s (12 atoms, 144 k-points, 4 steps) to 52 s (60 atoms, 24 k-points, 5 steps) on 16 vCPUs, summing to 2.6 min.", "r²SCAN single point, 4 runs: from 17 s (12 atoms, 1,080 k-points) to 76 s (60 atoms, 54 k-points, cell with vacuum) on 16 vCPUs (AMD EPYC), summing to 3.1 min.", "r²SCAN single point, 4 runs: from 46 s (6 atoms, 2,023 k-points) to 2.2 min (12 atoms, 289 k-points, cell with vacuum) on 4 vCPUs (Intel Xeon), summing to 5.9 min.", "Together these used 3.1 vCPU-hours.", "These runs were for 4 cuts of its faces together."]}}